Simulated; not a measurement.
{"formula": "C12H8CuIN2", "space_group": "P-1", "property": "effective masses", "method": {"name": "r²SCAN+rVV10 without spin–orbit coupling or phonons, as the bare bands' conductivity masses, averaged over each edge's carriers at 300 K", "program": "The DFT code and BoltzTraP2 26.3.1"}, "notes": ["A carrier's mass is the harmonic mean over directions.", "The distance to the next band is the least at one k-point, among the states within 0.1 eV of the edge.", "A density-of-states mass gives the effective density of states at 300 K, and can lie under the conductivity mass where a band isn't parabolic.", "Spin–orbit coupling on its heavy atoms can change the masses markedly.", "Values are capped at 50 mₑ. A heavier mass is only rough, and the interpolation's noise can make it far too light.", "Coordinates of k are in the reciprocal axes of the conventional cell.", "The remaining notes are on the crystal's structure and ground state.", "r²SCAN binds monovalent Cu in halides too weakly against divalent Cu and the metal, by 0.3 to 0.5 eV for each Cu atom in our tests against measurement. So it makes the real CuCl, CuBr and CuI unstable, and halides with less Cu too stable.", "r²SCAN+rVV10 puts Cu's and Ag's filled d levels too high, so such a compound's gap is typically 0.6 to 1.1 eV too narrow, and can close."], "caution": "Some of these results are doubtful; see the notes after them.", "values": {"electron_mass_mₑ": 3.1, "electron_masses_by_direction_mₑ": {"at 2° from b": 1.4, "at 19° from c": 6.3, "at 17° from the normal to the bc plane": 11}, "electron_density_of_states_mass_mₑ": 4.6, "effective_density_of_conduction_states_at_300_K_per_cm3": 2.5e+20, "conduction_bottom_at": "zone-boundary point k = (0, 0.5, −0.5)", "distance_to_the_next_conduction_band_eV": 0.11, "hole_mass_mₑ": "over 50", "hole_masses_by_direction_mₑ": {"at 4° from c": "over 50", "at 20° from [110]": "over 50", "at 12° from [1−10]": "over 50"}, "hole_density_of_states_mass_mₑ": 18, "effective_density_of_valence_states_at_300_K_per_cm3": 1.9e+21, "valence_top_at": "Γ", "distance_to_the_next_valence_band_eV": 0.11}, "structure": {"cell": {"a": 7.353, "b": 9.219, "c": 8.929, "alpha": 97.96, "beta": 101.93, "gamma": 110}, "sites": [["N", "2i", 0.076, 0.2375, 0.3018], ["N", "2i", 0.2729, 0.4486, 0.1549], ["H", "2i", 0.0343, 0.1631, 0.5026], ["H", "2i", 0.0719, 0.4238, 0.7101], ["H", "2i", 0.1978, 0.8451, 0.3098], ["H", "2i", 0.2797, 0.0725, 0.633], ["H", "2i", 0.3674, 0.6551, 0.8781], ["H", "2i", 0.3664, 0.0473, 0.1778], ["H", "2i", 0.4082, 0.128, 0.9263], ["H", "2i", 0.4907, 0.6614, 0.1649], ["Cu", "2i", 0.3456, 0.4273, 0.3839], ["C", "2i", -0.0043, 0.7904, 0.8564], ["C", "2i", 0.0304, 0.3066, 0.9021], ["C", "2i", 0.025, 0.8639, 0.6241], ["C", "2i", 0.1074, 0.3239, 0.0652], ["C", "2i", 0.1274, 0.4298, 0.8344], ["C", "2i", 0.1414, 0.8316, 0.1843], ["C", "2i", 0.1695, 0.9226, 0.9446], ["C", "2i", 0.2002, 0.9973, 0.7011], ["C", "2i", 0.2363, 0.9424, 0.1107], ["C", "2i", 0.2718, 0.0273, 0.8621], ["C", "2i", 0.2908, 0.5594, 0.9286], ["C", "2i", 0.3596, 0.5633, 0.0878], ["I", "2i", 0.3845, 0.6926, 0.5482]], "relaxed_in": "r²SCAN+rVV10", "starting_structure": "a measured one from the Crystallography Open Database"}, "ground_state": {"method": "r²SCAN+rVV10", "program": "dft", "energy_above_hull_meV_per_atom": 197, "magnetic_order": "none"}, "notes_on_the_results": {"notes": ["Holes, whose edge lies at Γ: 55 mₑ at 4° from c, 85 at 20° from [110] and 940 at 12° from [1−10], with a harmonic mean of 97. Their density-of-states mass, with all bands and valleys, is 17.8 mₑ. At the edge's own wavevector, the next band lies 0.17 eV lower. Among the states within 0.1 eV of the edge, that vertical distance falls to about 0.11 eV.", "HSE06 puts the conduction bottom near k = (0.17, −0.48, 0.48), so the electrons' masses may differ from these.", "HSE06 puts the valence top at zone-boundary point k = (0, 0.5, 0), so the holes' masses may differ from these.", "With spin–orbit coupling the valence top is at a point near k = (−0.33, 0.33, 0.08), so the holes' masses may differ from these.", "The gap of these bands, 0.91 eV, is well under HSE06's with spin–orbit coupling, 1.94, so their edges may be other states than the real ones, or have other shapes."], "on_the_method": {"known_error": "We have no test on crystals of molecules or on bands as narrow as its electrons' and holes', whose masses depend strongly on the functional, and whose real carriers often hop as small polarons."}}, "run_times": {"this_property": ["r²SCAN+rVV10 single point with band energies, 6 runs (48 atoms, 48 k-points): from 24 s (bands at 2 k-points) to 90 s (bands at 320 k-points) on 16 vCPUs (Intel Xeon), summing to 4.6 min.", "BoltzTraP2, band interpolation and Boltzmann transport (48 atoms, 7 bands, 591 irreducible k-points): 5 s on 4 vCPUs (AMD EPYC).", "Together these used 74 vCPU-minutes."]}}